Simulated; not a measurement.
{"series": "Ag on Y's site in different crystals", "what_changes": "the host, in order of its band gap", "about": "These values are gathered from the members' own records, and the series may have further members that aren't given here. A pair of members is compared in the methods that have both. The methods disagree on it if two put it in opposite orders, each by more than any stated margin, and it's otherwise too close to tell if one is within that margin. Signs are counted likewise. A percentage is null where the mean size is within the margin. Agreement between methods doesn't show that they're right.", "quantities": [{"quantity": "the donor level, at which it stops being positive, in eV below the conduction-band bottom", "methods_and_checks": ["Each member is one guest atom in a supercell at one k-point, corrected for the cell's size, and usually by a larger cell in r²SCAN, which in narrow gaps has four. With VASP its structures were searched for in PBEsol and relaxed in r²SCAN, with rVV10 where that is named. The hybrids HSE06 and DD-RSH-CAM, in our DFT code, start mainly from those and from each other's, and r²SCAN's levels are set against HSE06's band edges, so the three aren't independent. Spin–orbit coupling is left out. Where an element has several sites, members may be on different ones. A value that isn't settled is left out, and the members' own records have further doubts. On 104 measured levels r²SCAN was 14% of the gap off on average, which passed our mark. It missed on 3d metals on a site and in Ge. On 105 measured levels HSE06 was 13% of the gap off on average, which passed our mark. It missed on 3d metals on a site, on interstitials and in Ge. On 98 measured levels DD-RSH-CAM was 16% of the gap off on average, which passed our mark. It missed on 3d metals on a site, on interstitials, in Ge, on single acceptors, on interstitial hydrogen and on 3d metals. The tests of the method as it's run here weren't blind: the calculation, and our rules for which values count, were refined after results on those cases had been seen, though nothing was fitted to them. In earlier blind tests against measurement, all three passed our mark on hydrogen and missed it on single donors, and r²SCAN passed it on 3d metals and missed it on single acceptors. A level in the gap is never negative, so the tally of signs says nothing here."], "members": [{"member": "YAl3N4 (Cm)", "note": "It is (+2/0) in each method.", "r²SCAN": 2.82, "HSE06": 2.7, "DD-RSH-CAM": 2.83}, {"member": "Y2O3 (Ia-3)", "r²SCAN": 4.39, "HSE06": 4.64, "DD-RSH-CAM": 5.18}, {"member": "Y3Al5O12 (Ia-3d)", "r²SCAN": 5.22, "HSE06": 5.66, "DD-RSH-CAM": 6.05}, {"member": "YOF (R-3m)", "note": "It is (+2/0) in each method.", "r²SCAN": 5.53, "HSE06": 5.34, "DD-RSH-CAM": 6.03}], "agreement": {"margin": 0.05, "all methods": {"on_each_member's_sign": {"agree": 4, "disagree": 0}, "on_each_pair's_order": {"agree": 5, "disagree": 1}}, "HSE06 against r²SCAN": {"on_each_member's_sign": {"agree": 4, "disagree": 0}, "on_each_pair's_order": {"agree": 5, "disagree": 1}, "mean_difference": 0.095, "mean_absolute_difference_as_percent_of_the_mean_size": 5.6, "mean_absolute_difference_in_changes_between_members_as_percent_of_their_mean_size": 25.2}, "DD-RSH-CAM against r²SCAN": {"on_each_member's_sign": {"agree": 4, "disagree": 0}, "on_each_pair's_order": {"agree": 5, "disagree": 0, "too_close_to_tell": 1}, "mean_difference": 0.533, "mean_absolute_difference_as_percent_of_the_mean_size": 11.9, "mean_absolute_difference_in_changes_between_members_as_percent_of_their_mean_size": 30.7}}}, {"quantity": "the acceptor level, at which it turns negative, in eV above the valence-band top", "methods_and_checks": ["Each member is one guest atom in a supercell at one k-point, corrected for the cell's size, and usually by a larger cell in r²SCAN, which in narrow gaps has four. With VASP its structures were searched for in PBEsol and relaxed in r²SCAN, with rVV10 where that is named. The hybrids HSE06 and DD-RSH-CAM, in our DFT code, start mainly from those and from each other's, and r²SCAN's levels are set against HSE06's band edges, so the three aren't independent. Spin–orbit coupling is left out. Where an element has several sites, members may be on different ones. A value that isn't settled is left out, and the members' own records have further doubts. On 104 measured levels r²SCAN was 14% of the gap off on average, which passed our mark. It missed on 3d metals on a site and in Ge. On 105 measured levels HSE06 was 13% of the gap off on average, which passed our mark. It missed on 3d metals on a site, on interstitials and in Ge. On 98 measured levels DD-RSH-CAM was 16% of the gap off on average, which passed our mark. It missed on 3d metals on a site, on interstitials, in Ge, on single acceptors, on interstitial hydrogen and on 3d metals. The tests of the method as it's run here weren't blind: the calculation, and our rules for which values count, were refined after results on those cases had been seen, though nothing was fitted to them. In earlier blind tests against measurement, all three passed our mark on hydrogen and missed it on single donors, and r²SCAN passed it on 3d metals and missed it on single acceptors. A level in the gap is never negative, so the tally of signs says nothing here."], "members": [{"member": "YAl3N4 (Cm)", "r²SCAN": 1.65, "HSE06": 1.41, "DD-RSH-CAM": 1.9}, {"member": "Y2O3 (Ia-3)", "r²SCAN": 2.03, "HSE06": 1.72, "DD-RSH-CAM": 2.46}, {"member": "Y3Al5O12 (Ia-3d)", "r²SCAN": 1.87, "HSE06": 1.5, "DD-RSH-CAM": 2.47}, {"member": "YOF (R-3m)", "r²SCAN": 1.72, "HSE06": 1.6, "DD-RSH-CAM": 2.62}], "agreement": {"margin": 0.05, "all methods": {"on_each_member's_sign": {"agree": 4, "disagree": 0}, "on_each_pair's_order": {"agree": 3, "disagree": 2, "too_close_to_tell": 1}}, "HSE06 against r²SCAN": {"on_each_member's_sign": {"agree": 4, "disagree": 0}, "on_each_pair's_order": {"agree": 5, "disagree": 1}, "mean_difference": -0.26, "mean_absolute_difference_as_percent_of_the_mean_size": 14.3, "mean_absolute_difference_in_changes_between_members_as_percent_of_their_mean_size": 63.6}, "DD-RSH-CAM against r²SCAN": {"on_each_member's_sign": {"agree": 4, "disagree": 0}, "on_each_pair's_order": {"agree": 3, "disagree": 2, "too_close_to_tell": 1}, "mean_difference": 0.545, "mean_absolute_difference_as_percent_of_the_mean_size": 30.0, "mean_absolute_difference_in_changes_between_members_as_percent_of_their_mean_size": 164.3}}}, {"quantity": "formation energy from the elements at 0 K, with the Fermi level in mid-gap, in eV", "methods_and_checks": ["The guest comes from its element at 0 K, and any atom that it replaces returns to its own, so no compound limits their chemical potentials. The Fermi level is in the middle of HSE06's gap, and each method has its own lowest charge there. The elements have r²SCAN's structures and magnetic orders in each method, but for weak moments and moves worth under 0.05 eV, and any change that r²SCAN found in a larger supercell is added in each. Unless it's noted otherwise, the r²SCAN and rev-vdW-DF2 values are VASP's, shifted by our DFT code's difference from it on single points in r²SCAN. The HSE06 value comes from the same code and supercells as its levels, with no dispersion forces. The rev-vdW-DF2 value comes from single points in VASP on r²SCAN's structures and spins, at each charge within 0.5 eV of the lowest in r²SCAN. HSE06's and rev-vdW-DF2's formation energies haven't been checked against measurements."], "members": [{"member": "YAl3N4 (Cm)", "note": "HSE06's value rests on elemental Y, and a hybrid is poorly suited to a metal with partly filled d bands.", "r²SCAN": 5.98, "HSE06": 6.14, "rev-vdW-DF2": 5.62}, {"member": "Y2O3 (Ia-3)", "note": "HSE06's value rests on elemental Y, and a hybrid is poorly suited to a metal with partly filled d bands.", "r²SCAN": 9.54, "HSE06": 9.45, "rev-vdW-DF2": 9.08}, {"member": "Y3Al5O12 (Ia-3d)", "note": "HSE06's value rests on elemental Y, and a hybrid is poorly suited to a metal with partly filled d bands.", "r²SCAN": 10.02, "HSE06": 9.89, "rev-vdW-DF2": 9.75}, {"member": "YOF (R-3m)", "note": "HSE06's value rests on elemental Y, and a hybrid is poorly suited to a metal with partly filled d bands.", "r²SCAN": 9.42, "HSE06": 9.33, "rev-vdW-DF2": 9.04}], "agreement": {"margin": 0.1, "all methods": {"on_each_member's_sign": {"agree": 4, "disagree": 0}, "on_each_pair's_order": {"agree": 5, "disagree": 0, "too_close_to_tell": 1}}, "HSE06 against r²SCAN": {"on_each_member's_sign": {"agree": 4, "disagree": 0}, "on_each_pair's_order": {"agree": 6, "disagree": 0}, "mean_difference": -0.0375, "mean_absolute_difference_as_percent_of_the_mean_size": 1.3, "mean_absolute_difference_in_changes_between_members_as_percent_of_their_mean_size": 7.1}, "rev-vdW-DF2 against r²SCAN": {"on_each_member's_sign": {"agree": 4, "disagree": 0}, "on_each_pair's_order": {"agree": 5, "disagree": 0, "too_close_to_tell": 1}, "mean_difference": -0.367, "mean_absolute_difference_as_percent_of_the_mean_size": 4.2, "mean_absolute_difference_in_changes_between_members_as_percent_of_their_mean_size": 4.8}}}]}